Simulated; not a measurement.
{"material": "amorphous Ta₆₉Ti₁₉Sr₁₂ oxide", "family": "amorphous high-κ oxides", "design": {"base": "Ta", "second": "Ti", "second_percent": 19, "third": "Sr", "third_percent": 12, "fourth": null, "fourth_percent": 0, "nitrogen": 0}, "nominal_atomic_percent": {"O": 68.99, "Sr": 3.72, "Ta": 21.4, "Ti": 5.89}, "method": "One cell of this glass, which learned potentials quenched from the melt and DFT then relaxed. One cell's values scatter about the glass's. Springs kept the hot anions from pairing. So fast a quench leaves more disorder than a real glass has, and the composition may really crystallise or unmix. VASP then calculated the cells in r²SCAN+rVV10 at one k-point, without spin. A cell counts as relaxed if no force is over 0.15 eV/Å. A learned potential proposes how the ions follow a strain or a field, and directions in which it slides are pinned. That can leave one cell's modulus a fifth too high. The moduli are Voigt's averages, an upper bound. Neighbours are counted within 1.32 times the cation's usual distance to its three nearest anions, and their means are over the cations. The mean bond length averages each kind of bond's median. The formation energy is from the elements' crystals and molecules, whose runs had their own cutoff and k-meshes, with no correction. The electrons' responses are plain r²SCAN's. The spectrum is of independent electrons on a finer mesh, with the empty bands raised by HSE06's shift. Tauc's line is fitted where α is 30,000 to 200,000 per cm, and no gap is given where it ends well below the cells' lowest transitions. The index is at 633 nm, from ε∞ in a finite field, with that spectrum's dispersion.", "check_against_measurements": {"summary": "Against measurements on dense films and bulk glasses of oxides and oxynitrides, this method's mean error, and its root-mean-square error in a change, were: density 1% low and 5% (45 cases); Young's modulus 18% low and 21% (29 cases); index 1% high and 3% (34 cases); dielectric constant κ 3% low and 37% (76 cases); Tauc gap 13% low and 23% (31 cases, and 1 with no value). Over amorphous materials of all sorts, they were 1% high and 2% for 50 bond lengths, and 1% high and 13% for 53 coordination numbers. No formation energy or thermal conductivity was compared.", "properties": {"density": {"bar": "met", "least_change_taken_as_resolved": "12%"}, "Young's modulus": {"bar": "missed, with an error in a change of 21% (23% among films), against a bar of 11% and 64% for predicting no change", "least_change_taken_as_resolved": "26%"}, "refractive index": {"bar": "missed, with an error in a change of 4.1% among films, against a bar of 3.5% and 19% for predicting no change", "least_change_taken_as_resolved": "7%"}, "dielectric constant κ": {"bar": "missed, with an error in a change of 37% (45% among films), against a bar of 15% and 90% for predicting no change", "least_change_taken_as_resolved": "57%"}, "Tauc gap": {"bar": "missed, with an error in a change of 23%, against a bar of 9% and 39% for predicting no change", "least_change_taken_as_resolved": "26%"}, "mean bond length": {"bar": "missed, with an error in a change of 2.7% among films, against a bar of 2% and 22% for predicting no change", "least_change_taken_as_resolved": "4%"}, "mean coordination number": {"bar": "missed, with an error in a change of 13% (15% among films), against a bar of 10% and 69% for predicting no change", "least_change_taken_as_resolved": "17%"}}}, "atoms_in_the_cell": {"O": 71, "Sr": 4, "Ta": 22, "Ti": 6}, "density_g_per_cm3": 6.699, "youngs_modulus_gpa": 106.735, "mean_coordination": 6.0, "mean_bond_length_angstrom": 2.066, "formation_energy_ev_per_atom": -3.142, "static_dielectric_constant": 18.934, "refractive_index": 2.099, "tauc_gap_ev": 4.432, "bulk_modulus_gpa": 79.565, "shear_modulus_gpa": 41.81, "electronic_dielectric_constant": 4.222, "hse06_gap_between_levels_at_gamma_ev": 4.52, "failures": [], "structure_from_the_learned_potential": {"cubic_cell_side_angstrom": 11.363, "positions_angstrom": {"O": [[7.758, 4.927, 9.751], [8.835, 0.64, 1.235], [8.023, 2.127, 7.015], [8.264, 9.548, 0.334], [2.183, 4.147, 2.79], [8.419, 8.429, 8.945], [3.194, 7.686, 8.256], [5.405, 9.87, 1.331], [9.012, 4.325, 0.741], [0.894, 10.158, 7.562], [6.128, 0.469, 2.801], [0.541, 7.304, 7.237], [7.573, 11.233, 8.102], [10.12, 8.991, 6.67], [5.934, 9.372, 8.334], [8.47, 2.939, 2.797], [7.695, 5.411, 3.653], [4.868, 5.467, 3.774], [5.166, 2.913, 3.708], [3.594, 10.317, 9.377], [9.301, 11.026, 9.783], [4.103, 9.059, 3.504], [3.458, 2.77, 5.567], [2.348, 8.157, 5.692], [11.346, 3.956, 10.825], [3.599, 0.412, 4.292], [6.901, 2.311, 9.159], [3.059, 2.168, 9.713], [6.108, 8.837, 10.59], [6.079, 0.962, 5.834], [4.421, 10.023, 6.236], [1.693, 2.266, 1.011], [0.808, 6.154, 3.796], [2.626, 4.613, 11.194], [5.063, 7.329, 1.485], [10.197, 4.476, 4.488], [0.63, 6.087, 1.059], [4.638, 3.55, 8.018], [3.968, 0.998, 0.685], [9.191, 9.902, 2.964], [7.053, 7.849, 2.868], [0.087, 0.049, 1.369], [1.58, 10.623, 5.159], [11.312, 8.539, 4.224], [2.136, 7.787, 2.215], [10.462, 0.843, 7.964], [11.092, 3.903, 2.352], [6.169, 4.968, 1.305], [6.472, 2.207, 0.835], [5.299, 6.668, 9.652], [1.436, 4.899, 5.929], [6.507, 0.017, 10.614], [6.246, 3.852, 6.09], [5.038, 4.112, 10.53], [1.162, 0.093, 10.137], [2.187, 1.043, 7.275], [9.088, 2.365, 10.509], [9.699, 3.436, 8.433], [8.945, 6.602, 6.823], [2.625, 10.319, 1.338], [4.9, 0.817, 7.994], [10.981, 8.867, 9.426], [7.178, 9.561, 5.676], [9.83, 6.587, 2.583], [10.294, 6.089, 9.348], [7.453, 6.878, 0.289], [3.371, 8.253, 11.023], [2.355, 5.217, 8.555], [0.902, 2.314, 4.746], [11.017, 8.794, 1.219], [3.933, 5.701, 6.213]], "Sr": [[8.703, 4.3, 6.275], [4.267, 3.453, 1.466], [8.768, 8.105, 4.604], [1.237, 7.074, 10.262]], "Ta": [[6.205, 10.517, 6.776], [2.29, 6.258, 7.004], [4.399, 8.504, 9.43], [9.855, 7.568, 8.062], [0.799, 4.367, 4.152], [9.662, 4.379, 10.057], [9.288, 4.718, 2.754], [7.511, 9.957, 9.697], [1.155, 4.207, 0.971], [6.862, 8.464, 1.087], [8.825, 1.543, 8.667], [6.043, 2.337, 7.563], [4.659, 4.236, 5.226], [0.198, 7.488, 2.449], [3.629, 8.673, 1.639], [11.18, 10.688, 8.994], [6.319, 5.556, 10.73], [1.68, 0.433, 0.625], [2.213, 1.255, 5.436], [8.318, 2.352, 1.005], [0.572, 8.996, 5.985], [5.656, 0.39, 0.89]], "Ti": [[5.307, 1.205, 4.165], [9.775, 10.305, 1.464], [6.203, 6.095, 2.727], [3.25, 0.618, 8.741], [3.284, 9.664, 4.93], [3.533, 3.921, 9.503]]}}, "structure_relaxed_by_dft": {"cubic_cell_side_angstrom": 11.257, "positions_angstrom": {"O": [[7.699, 4.936, 9.78], [8.653, 0.46, 1.262], [7.935, 2.01, 6.834], [8.359, 9.266, 0.027], [2.241, 4.181, 2.696], [8.336, 8.21, 8.765], [3.122, 7.741, 8.236], [5.52, 9.856, 1.39], [8.971, 4.194, 0.766], [0.957, 9.946, 7.486], [5.223, 0.967, 2.517], [0.54, 7.172, 7.061], [7.533, 11.068, 7.95], [9.994, 8.912, 6.613], [5.897, 9.24, 8.232], [8.426, 2.777, 2.779], [7.642, 5.205, 3.676], [4.784, 5.684, 4.078], [4.84, 3.248, 3.765], [3.634, 10.216, 9.268], [9.265, 10.896, 9.605], [4.196, 9.018, 3.531], [3.646, 2.418, 5.659], [2.325, 8.091, 5.572], [0.018, 3.834, 10.691], [3.401, 0.366, 4.318], [6.886, 2.391, 8.98], [2.82, 2.46, 9.51], [6.109, 8.721, 10.564], [5.947, 0.952, 5.702], [4.289, 9.953, 6.254], [1.793, 2.2, 1.047], [0.798, 6.141, 3.95], [2.651, 4.724, 11.091], [5.07, 7.323, 1.489], [10.214, 4.374, 4.466], [0.628, 6.016, 1.085], [4.517, 3.666, 7.772], [3.872, 0.806, 11.11], [8.469, 9.31, 2.431], [6.823, 7.648, 3.079], [11.221, 11.24, 1.254], [1.444, 10.549, 5.134], [11.076, 8.553, 4.108], [2.138, 7.772, 2.265], [10.43, 0.828, 7.807], [11.096, 3.8, 2.362], [5.957, 4.893, 1.377], [6.428, 2.151, 0.676], [5.108, 6.571, 9.688], [2.324, 4.805, 5.575], [6.622, 11.251, 10.48], [6.146, 3.821, 5.999], [5.048, 4.019, 10.39], [1.24, 0.066, 10.029], [2.17, 0.936, 7.439], [9.039, 2.255, 10.394], [9.558, 3.386, 8.31], [8.959, 6.437, 6.699], [2.719, 10.401, 1.544], [4.861, 0.875, 8.008], [10.904, 8.75, 9.317], [7.047, 9.49, 5.516], [9.747, 6.457, 2.605], [10.261, 5.983, 9.294], [7.433, 6.775, 0.506], [3.323, 8.322, 11.009], [2.267, 5.282, 8.402], [0.958, 2.444, 4.95], [10.904, 8.665, 1.223], [4.307, 6.032, 6.526]], "Sr": [[8.553, 4.188, 6.111], [4.22, 3.273, 1.396], [8.622, 7.913, 4.626], [1.287, 7.017, 10.18]], "Ta": [[6.113, 10.448, 6.654], [2.519, 6.428, 6.92], [4.433, 8.477, 9.425], [9.843, 7.401, 7.967], [0.947, 4.297, 4.083], [9.549, 4.291, 9.956], [9.243, 4.571, 2.773], [7.484, 9.748, 9.519], [1.174, 4.18, 0.894], [6.964, 8.409, 1.281], [8.74, 1.473, 8.499], [5.956, 2.371, 7.408], [4.389, 4.374, 5.452], [0.2, 7.382, 2.512], [3.66, 8.626, 1.689], [11.136, 10.584, 8.868], [6.212, 5.511, 10.766], [1.625, 0.386, 0.656], [2.136, 1.182, 5.61], [8.255, 2.22, 0.97], [0.526, 8.902, 5.903], [5.48, 0.383, 0.65]], "Ti": [[4.922, 1.506, 4.211], [9.573, 10.016, 1.226], [6.082, 5.977, 2.882], [3.293, 0.715, 8.932], [3.258, 9.653, 4.86], [3.491, 4.069, 9.348]]}}, "run_times": ["melt and quench on the learned potential PET-MAD-S 1.6 (with VASP's single points, to correct its pressure), 6 runs (101 to 103 atoms): 7,374 to 8,135 s each on 4 vCPUs (AMD EPYC, Intel Xeon).", "r²SCAN+rVV10 relaxation in VASP, 6 runs (101 to 103 atoms): 681 to 3,503 s each on 16 vCPUs (AMD EPYC, Intel Xeon).", "r²SCAN response to a field in VASP, 4 runs (101 to 103 atoms): 2,038 to 3,167 s each on 16 vCPUs (AMD EPYC, Intel Xeon).", "r²SCAN+rVV10 force constants in VASP, 4 runs (101 to 103 atoms): 759 to 987 s each on 16 vCPUs (AMD EPYC, Intel Xeon).", "r²SCAN+rVV10 elastic constants in VASP, 6 runs (101 to 103 atoms): 1,144 to 2,210 s each on 16 vCPUs (AMD EPYC, Intel Xeon).", "HSE06 levels in VASP, 4 runs (101 to 103 atoms): 223 to 491 s each on 16 vCPUs (AMD EPYC, Intel Xeon).", "r²SCAN optical spectrum in VASP, 4 runs (101 to 103 atoms): 875 to 1,400 s each on 16 vCPUs (AMD EPYC)."]}